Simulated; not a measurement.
{"formula": "CsNaThTe3", "space_group": "P2_1/m", "property": "relaxed structure and formation energy", "method": {"name": "r²SCAN+rVV10", "program": "our DFT code"}, "notes": ["A learned potential took the relaxation's first steps, and DFT finished it. No distortion of lower symmetry was looked for, except any that an order of spins or orbitals brings, so the crystal may be unstable against one.", "The values with spin–orbit coupling rest on a further run, with no atom moved. All the others leave it out. In our tests on ThN and ThTe, the coupling raised the formation energy by 0.01 eV per atom in our DFT code, but by 0.06 and 0.03 in VASP.", "The hull is built from a list of measured and predicted phases of these elements, in the same method. Most of those were relaxed by a learned potential and then loosely by DFT, which in a few left the potential's cell as it was.", "In our tests the cohesive energies of Th to Cm missed by up to 1 eV per atom.", "A label such as Te1 counts that element's sites, in the structure's order.", "The formation energy is relative to bcc Cs, bcc Na, fcc Th and trigonal Te.", "Our list of phases has no other structure of this formula, so none was compared.", "Thorium has no stable isotope, so this crystal is radioactive.", "The gap in r²SCAN+rVV10 is typically 20 to 30% too narrow, by our tests.", "With spin–orbit coupling a gap in r²SCAN+rVV10 is usually too narrow, so it needn't be nearer the real one than the gap without."], "structure": {"cell": {"a": 9.899, "b": 4.723, "c": 10.994, "beta": 107.08}, "sites": [["Cs", "2e", 0.2256, 0.25, 0.2663], ["Na", "2e", 0.0718, 0.25, 0.6002], ["Th", "2e", 0.6828, 0.25, 0.1489], ["Te", "2e", 0.1195, 0.25, 0.8843], ["Te", "2e", 0.534, 0.25, 0.8507], ["Te", "2e", 0.7583, 0.25, 0.4399]], "relaxed_in": "r²SCAN+rVV10", "before_relaxation": {"source": "a calculated one from the Alexandria database", "space_group": "P2_1/m", "cell": {"a": 10.296, "b": 4.747, "c": 11.161, "beta": 108.2}, "sites": [["Cs", "2e", 0.2241, 0.25, 0.2608], ["Na", "2e", 0.0723, 0.25, 0.6006], ["Th", "2e", 0.6789, 0.25, 0.15], ["Te", "2e", 0.1323, 0.25, 0.8844], ["Te", "2e", 0.5308, 0.25, 0.8517], ["Te", "2e", 0.7618, 0.25, 0.4402]]}}, "values": {"formation_energy_eV_per_atom": -1.354, "energy_above_hull_meV_per_atom": 56, "cohesive_energy_eV_per_atom": 3.98, "band_gap_eV": 1.84, "gap_is_direct": true, "least_direct_gap_eV": 1.84, "density_g_per_cm3": 5.21, "volume_Å3_per_atom": 40.95, "magnetic_order": "none", "formation_energy_with_spin_orbit_eV_per_atom": -1.35, "band_gap_with_spin_orbit_eV": 1.66, "least_direct_gap_with_spin_orbit_eV": 1.66, "dimensions_of_bonding": 3, "is_polar": false, "nearest_neighbours_Å": {"Na–Te": 3.01, "Th–Te": 3.06, "Cs–Te": 3.83}, "neighbours": {"Cs": "7 Te at 3.83 to 4.08 Å", "Na": "4 Te (2 at 3.01, 1 at 3.02 and 1 at 3.09 Å) [NaTe₄ tetrahedron, angles 103 to 115°]", "Th": "6 Te at 3.06 to 3.19 Å [ThTe₆ octahedron, angles 83 to 99°]", "Te1": "1 Na at 3.02 Å, 2 Th at 3.16 Å and 3 Cs (1 at 4.02 and 2 at 4.08 Å)", "Te2": "3 Th (1 at 3.18 and 2 at 3.19 Å) and 2 Cs at 3.83 Å", "Te3": "3 Na (2 at 3.01 and 1 at 3.09 Å), 1 Th at 3.06 Å and 2 Cs at 3.97 Å"}, "shortest_distances_of_other_pairs_Å": {"Na–Na": 3.26, "Na–Th": 3.89}, "lowest_mixture_of_other_formulas": [{"formula": "Cs2ThTe3", "space_group": "C2/m", "share_of_atoms": 0.5, "formation_energy_eV_per_atom": -1.466, "structure_is_from": "Alexandria"}, {"formula": "Na2ThTe3", "space_group": "C2/m", "share_of_atoms": 0.5, "formation_energy_eV_per_atom": -1.354, "structure_is_from": "Alexandria"}], "energy_above_that_mixture_meV_per_atom": 56}, "notes_on_the_results": {"notes": ["Through its 4 Te, Na shares edges with 2 Na and 2 Th, and corners with 2 Na (Na–Te–Na 104°) and 1 Th. Through its 6 Te, Th shares edges with 2 Na and 4 Th, and a corner with 1 Na. That count leaves out Cs.", "No moments survive from a start with parallel spins.", "The band gap is direct, at Γ."], "on_the_method": {"known_error": "On compounds with a large volume per atom in our tests, it missed measured formation enthalpies by 0.06 eV per atom and volumes by 1.7% on average. Its competing phases and elements may have used any of our builds. Put on one zero, their energies agreed within 0.13 meV per atom in nine of ten, but about one magnetic run in fifty ended in another state."}}, "run_times": {"relaxation_and_ground_state": ["The learned potential PET-MAD, first guess at the structure, which DFT may not use (12 atoms): 18 s on 4 vCPUs (AMD EPYC).", "Our DFT code, r²SCAN+rVV10 single point, 2 runs (12 atoms): 18 s (16 k-points) and 46 s (24 k-points, spin-polarised) on 4 vCPUs (Intel Xeon).", "Our DFT code, r²SCAN+rVV10 relaxation, 2 runs (12 atoms): 10 s (80 k-points, 2 steps) and 22 s (24 k-points, 8 steps) on 16 vCPUs (Intel Xeon).", "Our DFT code, r²SCAN+rVV10 single point with band energies (12 atoms, 24 k-points, bands at 72 k-points): 21 s on 16 vCPUs (Intel Xeon).", "Our DFT code, r²SCAN+rVV10 single point with band energies (12 atoms, 24 k-points, bands at 5 k-points): 21 s on 4 vCPUs (Intel Xeon).", "Our DFT code, r²SCAN+rVV10+SOC single point with band energies, 2 runs (12 atoms, 16 k-points): 24 s (with a search for the band edges over many further k-points) and 25 s (bands at 12 k-points) on 16 vCPUs (Intel Xeon).", "Together these used 34 vCPU-minutes."]}}